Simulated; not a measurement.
{"material": "amorphous Tm₂Zr₂O₇ on 4H-SiC", "family": "amorphous insulators on GaN and silicon carbide", "design": {"channel": "4H-SiC", "host": "Zr", "guest": "Tm", "share": 0.5, "nitrogen": 0}, "what": "one cell of amorphous Tm₂Zr₂O₇", "formula": "Tm18Zr18O63", "method": "Quenched from the melt with the learned potential PET-MAD, which also gave the vibrations, and relaxed with its cell in r²SCAN (our DFT code). The gap with vibrations is from one snapshot, so its difference from the gap at rest is noisy. A gap is at Γ. It passes over one filled level for every 20 anions, and up to as many empty ones that are spread over fewer than ten atoms. The optical permittivity is from r²SCAN in VASP.", "check_against_measurements": {"summary": "Barriers for holes were compared with 18 photoemission values from three groups, mostly of simple oxides on GaN. A change of insulator within one group's values was 0.63 eV off, against 1.03 eV for predicting no change, but among the metal oxides alone it was hardly better than predicting no change. Barriers for electrons failed the same check (1.6 eV off, no better than no change), and oxynitrides, the interface's own dipole and the other properties are unchecked.", "properties": {"barrier for holes": {"bar": "missed, with an error in a change of 0.63 eV, where 0.5 was allowed and predicting no change gives 1.03", "least_change_taken_as_resolved": "0.65 eV"}}, "failed": {"barrier for electrons": "an error in a change of 1.63 eV, against a bar of 0.50 and 1.60 for predicting no change"}}, "known_limit": "Against 12 measured cases on GaN and SiC, ten of this method's conduction edges were within about 0.8 eV, as often high as low. MgO's was about 3 eV too low, and that of an oxide of Al and Ti 1.5 eV too high. So a change in the barrier for electrons between insulators was no better than predicting none. Where our DFT code holds a lanthanide's 4f shell in the core, it uses pslibrary's PAW files with an added f projector. That projector was set by agreement with VASP, so a repeat in VASP isn't wholly independent.", "caveats": ["The learned potential treated Tm as Lu. DFT has Tm with its 4f shell in the core, so the edges leave out any 4f levels.", "By our own rule, a cell is partly crystallised if its cations' strongest Bragg peak is over half a perfect crystal's. Glassy ones have 0.15 to 0.4 of it, and some lie between.", "The hybrid's gaps of these glasses can miss those of real films by about 2 eV either way. Silica's is 9.9 eV against a measured 8.9 (Afanas'ev and Stesmans, 2000), and MgO's barriers on GaN are 2.3 eV for holes and 0.1 for electrons, against a measured 1.2 and 2.8 (Supardan and colleagues, 2019)."], "quench_ps": 14.1, "partly_crystallised": true, "density_g_cm3": 7.364, "optical_permittivity_zz": 4.239, "gap_ev": {"r2scan": 4.187, "hse06": 5.256, "dielectric_dependent_pbe0": 5.887, "dielectric_dependent_pbe0_with_vibrations": 5.803}, "cations": {"Tm": {"anions_around": 6.833, "median_bond_angstrom": 2.262}, "Zr": {"anions_around": 6.389, "median_bond_angstrom": 2.119}}, "largest_force_left_ev_angstrom": 0.036, "structure_from_learned_potential": {"lattice_angstrom": [[10.863, 0.0, 0.0], [0.0, 10.863, 0.0], [0.0, 0.0, 10.863]], "sites_fractional": [["O", 0.7882, 0.566, 0.8647], ["Zr", 0.249, 0.1584, 0.8835], ["O", 0.2877, 0.5117, 0.7887], ["O", 0.2623, 0.0071, 0.2661], ["Zr", 0.4302, 0.3299, 0.4105], ["Zr", 0.158, 0.5137, 0.6432], ["O", 0.0999, 0.6232, 0.0213], ["Zr", 0.9093, 0.7189, 0.7963], ["O", 0.9855, 0.1188, 0.1363], ["O", 0.2875, 0.6488, 0.5861], ["Tm", 0.6502, 0.1465, 0.2346], ["O", 0.9984, 0.8734, 0.8796], ["O", 0.0413, 0.587, 0.7702], ["O", 0.3327, 0.3253, 0.932], ["O", 0.4749, 0.8229, 0.8558], ["Tm", 0.3748, 0.6899, 0.7558], ["Tm", 0.7358, 0.2577, 0.5281], ["Tm", 0.1688, 0.1728, 0.2187], ["O", 0.0496, 0.8444, 0.1197], ["Tm", 0.457, 0.9546, 0.0132], ["O", 0.8084, 0.1546, 0.3568], ["O", 0.3379, 0.2793, 0.255], ["Zr", 0.6745, 0.8464, 0.2743], ["Tm", 0.1562, 0.5188, 0.3465], ["O", 0.0339, 0.6583, 0.2855], ["O", 0.5712, 0.3455, 0.2637], ["O", 0.4647, 0.9772, 0.59], ["O", 0.2955, 0.6467, 0.3101], ["O", 0.0916, 0.3976, 0.2007], ["Zr", 0.6647, 0.1545, 0.902], ["Zr", 0.6772, 0.5974, 0.6431], ["O", 0.8456, 0.4884, 0.16], ["Tm", 0.4576, 0.3385, 0.0998], ["O", 0.0669, 0.1478, 0.832], ["O", 0.8055, 0.2889, 0.8604], ["O", 0.49, 0.5053, 0.4366], ["O", 0.8024, 0.3967, 0.3952], ["O", 0.9559, 0.8343, 0.6441], ["O", 0.6364, 0.9684, 0.9062], ["Zr", 0.9269, 0.0297, 0.4393], ["Zr", 0.4484, 0.4107, 0.8046], ["Tm", 0.8951, 0.4324, 0.7528], ["Tm", 0.1781, 0.8192, 0.2703], ["O", 0.6335, 0.1178, 0.7135], ["O", 0.0549, 0.1911, 0.3858], ["O", 0.468, 0.3421, 0.638], ["Zr", 0.39, 0.0051, 0.4036], ["O", 0.5754, 0.3341, 0.9247], ["Tm", 0.6467, 0.7079, 0.9463], ["Zr", 0.9398, 0.6483, 0.1294], ["O", 0.3307, 0.4968, 0.0979], ["O", 0.7193, 0.4151, 0.6492], ["O", 0.519, 0.7356, 0.6169], ["O", 0.2148, 0.802, 0.7804], ["O", 0.8354, 0.752, 0.0012], ["O", 0.7447, 0.9791, 0.1705], ["O", 0.0428, 0.8751, 0.4088], ["Zr", 0.167, 0.8232, 0.9634], ["Tm", 0.6812, 0.5259, 0.3053], ["O", 0.3067, 0.846, 0.4455], ["O", 0.046, 0.3562, 0.6392], ["O", 0.718, 0.7794, 0.7558], ["Tm", 0.8977, 0.7169, 0.4551], ["O", 0.5375, 0.5733, 0.8057], ["O", 0.867, 0.1157, 0.5913], ["O", 0.7802, 0.2518, 0.0994], ["O", 0.2688, 0.2137, 0.7041], ["Tm", 0.9565, 0.0176, 0.7398], ["Zr", 0.4474, 0.1536, 0.6506], ["O", 0.7059, 0.6379, 0.4683], ["O", 0.2361, 0.3962, 0.4884], ["O", 0.9967, 0.3997, 0.9402], ["O", 0.5655, 0.807, 0.0966], ["O", 0.1559, 0.2411, 0.0313], ["Zr", 0.1466, 0.2184, 0.5565], ["O", 0.2505, 0.9945, 0.9736], ["Tm", 0.904, 0.3065, 0.2583], ["O", 0.8588, 0.6162, 0.6396], ["Zr", 0.5832, 0.9112, 0.7328], ["O", 0.101, 0.0365, 0.5894], ["O", 0.8471, 0.0719, 0.9087], ["O", 0.4304, 0.0947, 0.8327], ["O", 0.792, 0.8966, 0.4217], ["O", 0.5355, 0.1391, 0.0664], ["Zr", 0.1687, 0.4402, 0.025], ["Tm", 0.1484, 0.8249, 0.5822], ["Zr", 0.9587, 0.2181, 0.974], ["Tm", 0.7398, 0.4279, 0.0018], ["O", 0.797, 0.7064, 0.2543], ["Tm", 0.8931, 0.9444, 0.0534], ["O", 0.5954, 0.548, 0.085], ["O", 0.5392, 0.9884, 0.3039], ["O", 0.3238, 0.1647, 0.4826], ["O", 0.5556, 0.1972, 0.4629], ["O", 0.5342, 0.7195, 0.3134], ["Tm", 0.4305, 0.6594, 0.1537], ["O", 0.075, 0.6189, 0.512], ["Zr", 0.4256, 0.6788, 0.4587], ["O", 0.3066, 0.7941, 0.0883]]}, "structure_after_r2scan": {"lattice_angstrom": [[10.862, 0.087, 0.094], [0.087, 10.886, -0.006], [0.094, -0.006, 10.854]], "sites_fractional": [["O", 0.7883, 0.5668, 0.8626], ["Zr", 0.2489, 0.1612, 0.8825], ["O", 0.2922, 0.511, 0.7836], ["O", 0.2616, 0.0066, 0.2662], ["Zr", 0.4304, 0.3298, 0.4088], ["Zr", 0.163, 0.5125, 0.6372], ["O", 0.0974, 0.6219, 0.0176], ["Zr", 0.9125, 0.7165, 0.7971], ["O", 0.9853, 0.116, 0.1349], ["O", 0.2898, 0.6532, 0.5883], ["Tm", 0.6475, 0.1479, 0.2387], ["O", 0.9973, 0.8732, 0.8813], ["O", 0.044, 0.5826, 0.7682], ["O", 0.3317, 0.3308, 0.932], ["O", 0.4768, 0.8229, 0.8582], ["Tm", 0.3765, 0.6906, 0.7572], ["Tm", 0.729, 0.2546, 0.5339], ["Tm", 0.1666, 0.1715, 0.2152], ["O", 0.0483, 0.8431, 0.1209], ["Tm", 0.458, 0.9561, 0.0162], ["O", 0.8079, 0.1534, 0.3571], ["O", 0.3363, 0.2762, 0.2556], ["Zr", 0.6743, 0.8466, 0.2763], ["Tm", 0.1686, 0.5153, 0.3345], ["O", 0.0385, 0.655, 0.2837], ["O", 0.5673, 0.3494, 0.2609], ["O", 0.4694, 0.9781, 0.5868], ["O", 0.2993, 0.655, 0.3132], ["O", 0.0861, 0.395, 0.1994], ["Zr", 0.6653, 0.1547, 0.9002], ["Zr", 0.6814, 0.5997, 0.6458], ["O", 0.8381, 0.491, 0.1642], ["Tm", 0.4552, 0.3419, 0.0991], ["O", 0.0674, 0.1461, 0.8324], ["O", 0.8062, 0.2874, 0.8586], ["O", 0.4863, 0.5057, 0.4362], ["O", 0.7918, 0.392, 0.3977], ["O", 0.9582, 0.833, 0.6462], ["O", 0.6361, 0.9695, 0.9048], ["Zr", 0.9239, 0.0294, 0.439], ["Zr", 0.4531, 0.4099, 0.801], ["Tm", 0.8978, 0.4309, 0.7516], ["Tm", 0.1774, 0.8195, 0.2703], ["O", 0.633, 0.1204, 0.7114], ["O", 0.0547, 0.1905, 0.3859], ["O", 0.4751, 0.3375, 0.6344], ["Zr", 0.3876, 0.0066, 0.4029], ["O", 0.5758, 0.3335, 0.9229], ["Tm", 0.6464, 0.7091, 0.945], ["Zr", 0.9396, 0.6456, 0.1312], ["O", 0.3161, 0.4953, 0.1161], ["O", 0.722, 0.4171, 0.6513], ["O", 0.5205, 0.7374, 0.618], ["O", 0.2156, 0.806, 0.7815], ["O", 0.8354, 0.7489, 0.0023], ["O", 0.7422, 0.9787, 0.1724], ["O", 0.042, 0.8754, 0.4099], ["Zr", 0.167, 0.8297, 0.964], ["Tm", 0.6784, 0.5267, 0.3082], ["O", 0.3084, 0.8485, 0.4472], ["O", 0.0491, 0.356, 0.6374], ["O", 0.719, 0.7797, 0.7561], ["Tm", 0.9016, 0.7165, 0.4551], ["O", 0.5386, 0.5722, 0.8038], ["O", 0.8679, 0.1163, 0.5926], ["O", 0.781, 0.2539, 0.1027], ["O", 0.2685, 0.2177, 0.7044], ["Tm", 0.9579, 0.0164, 0.7407], ["Zr", 0.4456, 0.1522, 0.6503], ["O", 0.7085, 0.6376, 0.47], ["O", 0.2387, 0.3966, 0.4843], ["O", 0.9853, 0.4013, 0.9493], ["O", 0.5648, 0.8067, 0.098], ["O", 0.1526, 0.2435, 0.0286], ["Zr", 0.146, 0.2155, 0.5552], ["O", 0.2498, 0.9987, 0.9768], ["Tm", 0.901, 0.3081, 0.2604], ["O", 0.8631, 0.6165, 0.6387], ["Zr", 0.5831, 0.9116, 0.7322], ["O", 0.1049, 0.0353, 0.5921], ["O", 0.8465, 0.0717, 0.9097], ["O", 0.4283, 0.092, 0.8306], ["O", 0.7905, 0.898, 0.4241], ["O", 0.5356, 0.1414, 0.0671], ["Zr", 0.1649, 0.4407, 0.0226], ["Tm", 0.1511, 0.8234, 0.5828], ["Zr", 0.9574, 0.2167, 0.9751], ["Tm", 0.7412, 0.4272, 0.0019], ["O", 0.8021, 0.7103, 0.2574], ["Tm", 0.891, 0.9423, 0.0532], ["O", 0.5864, 0.5451, 0.0778], ["O", 0.5361, 0.9862, 0.3011], ["O", 0.3246, 0.1656, 0.485], ["O", 0.5563, 0.194, 0.4527], ["O", 0.5401, 0.7133, 0.3122], ["Tm", 0.4298, 0.659, 0.155], ["O", 0.0822, 0.6182, 0.508], ["Zr", 0.4283, 0.6817, 0.4602], ["O", 0.3051, 0.792, 0.0851]]}, "run_times": ["r²SCAN and HSE06 on the channel's crystal in our DFT code (8 atoms): 8 s on 16 vCPUs (Intel Xeon).", "melt, quench and vibrations of the glass with PET-MAD, 6 runs (99 atoms): 1,670 to 2,918 s each on 4 vCPUs (AMD EPYC).", "r²SCAN relaxation of the glass in our DFT code, 6 runs (99 atoms): 183 to 758 s each on 16 vCPUs (Intel Xeon).", "levels of the glass in our DFT code, once with HSE06 and twice with dielectric-dependent PBE0, 6 runs (99 atoms): 247 to 426 s each on 16 vCPUs (Intel Xeon).", "melt and quench of the insulator on the channel with PET-MAD, 10 runs (268 atoms): 1,160 to 2,549 s each on 16 vCPUs (AMD EPYC).", "r²SCAN relaxation of the stack in our DFT code, 10 runs (364 atoms): 274 to 858 s each on 16 vCPUs (Intel Xeon)."]}